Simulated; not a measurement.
{"formula": "RbZnBe3F9", "space_group": "P-6c2", "property": "relaxed structure and formation energy", "method": {"name": "r²SCAN", "program": "dft", "known_error": "On oxides and halides in our tests, it missed measured formation enthalpies by 0.07 eV per atom and volumes by 1% on average. Its competing phases and elements may have used any of our builds. Put on one zero, their energies agreed within 0.13 meV per atom in nine of ten, but about one magnetic run in fifty ended in another state."}, "notes": ["A learned potential took the relaxation's first steps, and DFT finished it. No distortion of lower symmetry was looked for, except any that an order of spins or orbitals brings, so the crystal may be unstable against one.", "The hull is built from a list of measured and predicted phases of these elements, in the same method. Most of those were relaxed by a learned potential and then loosely by DFT, which in a few left the potential's cell as it was.", "A label such as F1 counts that element's sites, in the structure's order.", "The formation energy is relative to bcc Rb, hcp Zn, hcp Be and F₂ molecules.", "Our list of phases has no other structure of this formula, so none was compared.", "The gap of a halide in r²SCAN is typically 25 to 35% too narrow, by our tests."], "values": {"formation_energy_eV_per_atom": -3.28, "energy_above_hull_meV_per_atom": 0, "cohesive_energy_eV_per_atom": 4.82, "band_gap_eV": 7.03, "gap_is_direct": false, "least_direct_gap_eV": 7.05, "density_g_per_cm3": 3.1, "volume_Å3_per_atom": 13.33, "magnetic_order": "none", "dimensions_of_bonding": 3, "is_polar": false, "nearest_neighbours_Å": {"Be–F": 1.53, "Zn–F": 2.02, "Rb–F": 2.83}, "neighbours": {"Rb": "12 F (6 at 2.83 and 6 at 3.47 Å)", "Zn": "6 F at 2.02 Å [ZnF₆ octahedron]", "Be": "4 F (2 at 1.53, 1 at 1.57 and 1 at 1.59 Å) [BeF₄ tetrahedron]", "F1": "2 Be at 1.57 and 1.59 Å (133° apart) and 2 Rb at 3.47 Å", "F2": "1 Be at 1.53 Å, 1 Zn at 2.02 Å and 1 Rb at 2.83 Å"}, "shortest_distances_of_other_pairs_Å": {"Be–Be": 2.9, "Zn–Be": 3.34, "Rb–Be": 3.76, "Rb–Zn": 3.85}, "lowest_mixture_of_other_formulas": [{"formula": "Rb2Zn2Be3F12", "space_group": "P2_13", "share_of_atoms": 0.679, "formation_energy_eV_per_atom": -3.164, "structure_is_from": "the Materials Project"}, {"formula": "BeF2", "space_group": "P3_121", "share_of_atoms": 0.321, "formation_energy_eV_per_atom": -3.503, "structure_is_from": "the Materials Project"}], "energy_above_that_mixture_meV_per_atom": -7}, "structure": {"cell": {"a": 6.675, "c": 9.674}, "sites": [["Rb", "2a", 0, 0, 0], ["Zn", "2c", "1/3", "2/3", 0], ["Be", "6k", 0.4561, 0.0559, 0.25], ["F", "6k", 0.4249, 0.2766, 0.25], ["F", "12l", 0.0817, 0.4213, 0.1192]], "relaxed_in": "r²SCAN", "before_relaxation": {"source": "a calculated one from the Materials Project", "space_group": "P-6c2", "cell": {"a": 6.785, "c": 9.814}, "sites": [["Rb", "2a", 0, 0, 0], ["Zn", "2c", "1/3", "2/3", 0], ["Be", "6k", 0.4573, 0.0573, 0.25], ["F", "6k", 0.4266, 0.2769, 0.25], ["F", "12l", 0.0794, 0.4208, 0.1196]]}}, "notes_on_the_results": {"notes": ["Through its 6 F, Zn shares corners with 6 Be. Through its 4 F, Be shares corners with 2 Zn and 2 Be (Be–F–Be 133°). That count leaves out Rb.", "The relaxed crystal is itself among the listed phases, one from the Materials Project, and the Materials Project or the COD lists a sample in its space group.", "No moments survive from a start with parallel spins.", "The band gap is indirect, from M to Γ. The least direct gap lies at Γ."]}, "run_times": {"relaxation_and_ground_state": ["r²SCAN single point, 2 runs (28 atoms): 24 s (48 k-points, spin-polarised) and 31 s (144 k-points) on 4 vCPUs (AMD EPYC).", "r²SCAN relaxation (28 atoms, 48 k-points, 5 steps): 12 s on 16 vCPUs (AMD EPYC).", "r²SCAN single point with band energies (28 atoms, 48 k-points, bands at 33 k-points): 13 s on 16 vCPUs (AMD EPYC).", "r²SCAN single point with band energies (28 atoms, 48 k-points, bands at 8 k-points): 29 s on 4 vCPUs (AMD EPYC).", "Together these used 12 vCPU-minutes."]}}